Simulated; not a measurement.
{"formula": "NaAsTeO6", "space_group": "P-31c", "property": "effective masses", "method": {"name": "r²SCAN without spin–orbit coupling or phonons, as the bare bands' conductivity masses, averaged over each edge's carriers at 300 K", "program": "The DFT code and BoltzTraP2 26.3.1", "known_error": "We have no test on bands as narrow as its holes', whose masses depend strongly on the functional, and whose real carriers often hop as small polarons, while in our tests the electrons' masses of 12 semiconductors were 8% off HSE06's."}, "notes": ["A carrier's mass is the harmonic mean over directions.", "The distance to the next band is the least at one k-point, among the states within 0.1 eV of the edge.", "Coordinates of k are in the reciprocal axes of the conventional cell.", "The remaining notes are on the crystal's structure and ground state.", "The gap in r²SCAN is typically 20 to 30% too narrow, by our tests."], "values": {"electron_mass_mₑ": 0.49, "electron_masses_by_direction_mₑ": {"in the ab plane": 0.41, "along c": 0.82}, "electron_density_of_states_mass_mₑ": 0.5, "effective_density_of_conduction_states_at_300_K_per_cm3": 9e+18, "conduction_bottom_at": "Γ", "distance_to_the_next_conduction_band_eV": 0.52, "hole_mass_mₑ": 7.8, "hole_masses_by_direction_mₑ": {"in the ab plane": 10, "along c": 5.1}, "hole_density_of_states_mass_mₑ": 11, "effective_density_of_valence_states_at_300_K_per_cm3": 8.9e+20, "valence_top_at": "near k = (0.64, −0.32, 0.49)", "distance_to_the_next_valence_band_eV": 0.0}, "structure": {"cell": {"a": 4.995, "c": 10.331}, "sites": [["Na", "2b", 0, 0, 0], ["As", "2c", "1/3", "2/3", 0.25], ["Te", "2d", "2/3", "1/3", 0.25], ["O", "12i", 0.0134, 0.3827, 0.148]], "relaxed_in": "r²SCAN", "starting_structure": "a calculated one from the Alexandria database"}, "ground_state": {"method": "r²SCAN", "program": "dft", "energy_above_hull_meV_per_atom": 0, "magnetic_order": "none"}, "run_times": {"this_property": ["r²SCAN single point with band energies, 2 runs (18 atoms, 48 k-points): 5 s (bands at 1 k-point) and 14 s (bands at 40 k-points) on 4 vCPUs (Intel Xeon).", "r²SCAN single point with band energies, 4 runs (18 atoms, 48 k-points): from 10 s (bands at 94 k-points) to 17 s (bands at 320 k-points) on 16 vCPUs (AMD EPYC), summing to 55 s.", "BoltzTraP2, band interpolation and Boltzmann transport (18 atoms, 8 bands, 324 irreducible k-points): 6 s on 4 vCPUs (AMD EPYC).", "Together these used 16 vCPU-minutes."]}}